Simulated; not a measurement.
{"material": "Hf0.5Zr0.5O2 with Y on 12.5% of the cation sites, Ti on 6.25% of the cation sites and compensating vacancies on 3.12% of the O sites, stress-free", "series": ["Hf0.5Zr0.5O2 with 4 X on cation sites, 2 Ti on cation sites and 2 anion vacancies, in a cell of 32 formula units, stress-free: the element X changes", "Hf0.5Zr0.5O2 with 4 Y on cation sites, 2 X on cation sites and 2 anion vacancies, in a cell of 32 formula units, stress-free: the element X changes", "Hf0.5Zr0.5O2 with 2n Y on cation sites, n Ti on cation sites and n anion vacancies, in a cell of 32 formula units, stress-free: the number n changes", "Fluorite oxides with 4 Y on cation sites, 2 Ti on cation sites and 2 anion vacancies, in a cell of 32 formula units, stress-free: the host changes"], "method": "Plane-wave PAW DFT in our DFT code, with static nuclei, in a neutral periodic cell of 32 formula units, Hf13Zr13Y4Ti2O62. Structures were searched with the learned potential PET-MAD, which also proposed the steps, and relaxed on r²SCAN+rVV10's forces at the k-point (¼, ¼, ¼). Values in r²SCAN, PBEsol and LDA are each relaxed again in that functional, on its own lattice, and HSE06's are single points on the r²SCAN+rVV10 structures. Energies, gaps and charges are taken on four k-points that include Γ, after a search for lower electronic states, which also tries spin in the main method, and in the others if the gap is narrow. A gap is between the last filled and the first empty level there, a defect's included. The smooth cutoff is centred at 570 eV, or 510 eV in HSE06. The cell's edges are free and its angles held. The polar phase's long axis is a, its polar and spacer layers alternate along b, and its polar axis is c. Space groups are those of the pure oxides. The starting state was tested for a plateau by relaxing its atoms further, towards 0.001 eV/Å, and then its cell if they moved, and any fall of over 0.5 meV per formula unit was kept. The reversed states and any minimum on a route weren't tested so. The cations are in one fixed quasi-random arrangement. Coordinations are Hoppe's effective ones, with their weighted bond lengths. The dopants' and vacancies' sites aren't searched again in the reversed state, so it can differ in energy. Uniform reversal is a climbing elastic band on which the rows of anions along c are held in step, as is the ions' net shift along a and b. The atoms are otherwise free. A barrier is its top over the starting state. That top wasn't tested for a second unstable direction, so a lower way may lie beside it. The polarisation is half the charge that a reversal moves along c, by Berry phases. Those phases, and the images' and the reversed state's energies, are at (¼, ¼, ¼). The steepest slope is the field along c at which the band's own path would run downhill throughout. Nothing is relaxed in a field, so it only estimates the intrinsic coercive field. Real films switch by nuclei and moving walls, at lower fields. The free path holds no atoms, and its barrier depends on the cell's size. It was searched with PET-MAD, on which its way between the saddles rests. The other methods have only the saddle that is highest in the main one.", "known_errors": ["The checks against measurements give mean differences, for r²SCAN+rVV10 unless another method is named. Our marks were set beforehand. A value's is in brackets, and changes between compositions or stresses have to be within 50% of their size, with 80% going the right way.", "The polarisation by the tetragonal route, against spontaneous ones inferred from Y-doped HfO2 films: 12% off on 3 values (mark 20%). This met our marks.", "That polarisation, against √3 times the remanent one of (111) HfO2 films with Ce, Y or Zr: 2.1 times as large on 5 values (mark 20%); the changes are 46% off; 2 of 2 go the right way. This missed our marks. A remanent value counts only the part of a film that is polar and switches.", "The steepest slope of a uniform reversal's energy against its polarisation, on the route where it's least, against the coercive fields along c of (111) HfO2 films with Ce, Y or Zr: 7.7 times as large on 5 values (mark 50%). This missed our marks. Films switch by nuclei and moving walls.", "Barriers have no measured values. Other dopants weren't checked, nor the effects of vacancies or strain.", "VASP's r²SCAN+rVV10 differs by 4% on 22 barriers (of 74 meV per formula unit on average).", "In undoped crystals, on 24 barriers (of 106 meV per formula unit on average), the differences from the RPA are 5% for r²SCAN+rVV10, 7% for r²SCAN, 5% for PBEsol, 9% for LDA and 12% for HSE06.", "The free path is searched twice, the second time harder, and the lower sound one is kept. ", "Our DFT code warns that the Berry phases' mesh is coarse, but 2×2×4 k-points changed 15 polarisations by 0.3% at most.", "Another quasi-random arrangement of the dopants changed 48 uniform barriers by 11% on average, and 37 meV per formula unit at most."], "starting_state": {"r²SCAN+rVV10": {"a_b_c_A": [5.211, 5.088, 5.096], "volume_per_cation_site_A3": 33.78, "by_element": {"Y": {"coordination": 6.8, "bond_A": 2.284, "bader_charge_e": 2.25}, "Hf": {"coordination": 6.6, "bond_A": 2.129, "bader_charge_e": 2.72}, "Zr": {"coordination": 6.6, "bond_A": 2.142, "bader_charge_e": 2.68}, "Ti": {"coordination": 5.4, "bond_A": 1.958, "bader_charge_e": 2.33}, "O": {"coordination": 3.3, "bond_A": 2.131, "bader_charge_e": -1.35}}, "mean_anion_shifts_from_fluorite_A": {"tetragonal_along_a": 0.269, "polar_along_c": 0.213, "antipolar_along_c": 0.199}}, "gap_eV": {"r²SCAN+rVV10": 3.37, "HSE06": 4.57}}, "uniform_reversal": {"by the tetragonal structure": {"motion": "The threefold oxygens go back through their fluorite sites, and the same layers end polar.", "no_band_to_a_reversed_state": "In r²SCAN+rVV10 the reversed state distorted past our own limits for counting it as that phase, or changed its variant. It ended 0.33 Å rms from the pure polar phase, with 5 atoms over 0.7 Å from its sites, and 35% of the way to the antipolar phase.", "barrier_to_the_tetragonal_phase_meV_per_formula_unit": {"r²SCAN+rVV10": 30.2, "HSE06": 31.4}, "r²SCAN+rVV10": {"tetragonal_minimum": "yes", "anions'_mean_travel_against_the_cations_A": 0.177, "effective_charge_of_an_anion_over_that_travel_e": -1.93, "images": {"charge_switched_uC_per_cm2": [0.0, 4.0, 8.6, 14.7, 21.4, 27.5, 31.3], "energy_meV_per_formula_unit": [0.0, 7.9, 22.8, 30.2, 23.3, 9.6, 2.1], "largest_force_left_eV_per_A": 0.03}}, "top": {"r²SCAN+rVV10": {"a_b_c_A": [5.167, 5.098, 5.117], "volume_per_cation_site_A3": 33.7, "by_element": {"Y": {"coordination": 7.5, "bond_A": 2.307, "bader_charge_e": 2.26}, "Hf": {"coordination": 6.3, "bond_A": 2.117, "bader_charge_e": 2.72}, "Zr": {"coordination": 6.6, "bond_A": 2.149, "bader_charge_e": 2.69}, "Ti": {"coordination": 5.0, "bond_A": 1.928, "bader_charge_e": 2.32}, "O": {"coordination": 3.2, "bond_A": 2.129, "bader_charge_e": -1.36}}, "mean_anion_shifts_from_fluorite_A": {"tetragonal_along_a": 0.206, "polar_along_c": 0.122, "antipolar_along_c": 0.079}}, "gap_eV": {"r²SCAN+rVV10": 3.18, "HSE06": 4.4}}}, "with the layers changing roles": {"motion": "The spacer layers turn polar as the polar ones turn into spacers. Halfway is the Pbcn structure, or the tetragonal one where the antipolar shift vanishes.", "no_band_to_a_reversed_state": "In r²SCAN+rVV10 the reversed state relaxed to a structure nearer to the tetragonal phase. It ended 0.25 Å rms from the pure tetragonal phase, with 0 atoms over 0.7 Å from its sites, and 19% of the way to the antipolar phase."}, "across the cation planes": {"motion": "The threefold oxygens go on through a plane of cations, by the Pbcm structure. That moves charge the opposite way to the other two routes.", "barrier_meV_per_formula_unit": {"r²SCAN+rVV10": 145.0, "r²SCAN": 146.7, "PBEsol": 140.6, "LDA": 149.2, "HSE06": 156.2}, "polarisation_uC_per_cm2": {"r²SCAN+rVV10": 70.4, "r²SCAN": 70.9, "PBEsol": 70.4, "LDA": 71.1}, "steepest_slope_as_a_field_there_and_back_MV_per_cm": {"r²SCAN+rVV10": [16.0, 22.2], "r²SCAN": [15.7, 22.1], "PBEsol": [15.7, 21.8], "LDA": [17.3, 22.8]}, "reversed_state's_energy_meV_per_formula_unit": {"r²SCAN+rVV10": 39.2, "r²SCAN": 36.6, "PBEsol": 34.8, "LDA": 39.1}, "r²SCAN+rVV10": {"anions'_mean_travel_against_the_cations_A": 0.765, "effective_charge_of_an_anion_over_that_travel_e": -2.0, "images": {"charge_switched_uC_per_cm2": [0.0, 6.1, 12.9, 23.7, 36.8, 50.7, 65.8, 80.5, 93.7, 106.2, 119.0, 131.2, 137.0, 140.8], "energy_meV_per_formula_unit": [0.0, 15.0, 35.0, 59.4, 99.2, 128.2, 141.0, 145.2, 141.4, 127.2, 102.3, 78.4, 56.5, 39.2], "largest_force_left_eV_per_A": 0.04}}, "top": {"r²SCAN+rVV10": {"a_b_c_A": [5.256, 5.027, 5.106], "volume_per_cation_site_A3": 33.73, "by_element": {"Y": {"coordination": 6.6, "bond_A": 2.283, "bader_charge_e": 2.25}, "Hf": {"coordination": 6.1, "bond_A": 2.109, "bader_charge_e": 2.71}, "Zr": {"coordination": 6.1, "bond_A": 2.132, "bader_charge_e": 2.67}, "Ti": {"coordination": 4.6, "bond_A": 1.887, "bader_charge_e": 2.28}, "O": {"coordination": 3.0, "bond_A": 2.102, "bader_charge_e": -1.35}}, "mean_anion_shifts_from_fluorite_A": {"tetragonal_along_a": 0.307, "polar_along_c": 0.645, "antipolar_along_c": 0.64}}, "gap_eV": {"r²SCAN+rVV10": 3.35, "HSE06": 4.67}}}}, "lowest_free_path_found": {"search": "PET-MAD relaxed 2 paths, towards 1 reversed state. The one that was kept, by its r²SCAN+rVV10 top, began as the route across the cation planes, taken by single rows of oxygen. It has 9 high summits in PET-MAD, of which r²SCAN+rVV10 refined 1.", "barrier_meV_per_formula_unit": {"r²SCAN+rVV10": 57.5, "r²SCAN": 54.3, "PBEsol": 53.3, "LDA": 59.5, "HSE06": 54.4}, "r²SCAN+rVV10": {"barrier_eV_per_cell": 1.84, "barrier_over_the_lowest_uniform_one": 0.4, "rows_of_oxygen_at_the_top": {"under a fifth of the way": 0, "on their way": 1, "over four fifths of the way": 7}}, "top": {"r²SCAN+rVV10": {"a_b_c_A": [5.26, 5.075, 5.102], "volume_per_cation_site_A3": 34.05, "by_element": {"Y": {"coordination": 6.8, "bond_A": 2.271, "bader_charge_e": 2.25}, "Hf": {"coordination": 6.5, "bond_A": 2.123, "bader_charge_e": 2.72}, "Zr": {"coordination": 6.4, "bond_A": 2.134, "bader_charge_e": 2.68}, "Ti": {"coordination": 5.0, "bond_A": 1.949, "bader_charge_e": 2.32}, "O": {"coordination": 3.2, "bond_A": 2.122, "bader_charge_e": -1.35}}, "mean_anion_shifts_from_fluorite_A": {"tetragonal_along_a": 0.199, "polar_along_c": 0.956, "antipolar_along_c": 0.956}}, "gap_eV": {"r²SCAN+rVV10": 3.48, "HSE06": 4.74}}}, "changes": {"from": "Hf0.5Zr0.5O2, stress-free", "the barrier to uniform reversal across the cation planes, in meV per formula unit": {"r²SCAN+rVV10": -3.2, "r²SCAN": -15.1, "PBEsol": -11.8, "LDA": 0.9, "HSE06": -25.3, "methods_agree_on_the_sign": "too close to tell"}, "the barrier on the lowest free path found, in meV per formula unit": {"r²SCAN+rVV10": 0.7, "PBEsol": -3.0, "methods_agree_on_the_sign": "no"}, "the polarisation that reverses across the cation planes, in μC/cm²": {"r²SCAN+rVV10": 3.1, "r²SCAN": 2.4, "PBEsol": 3.4, "LDA": 4.4, "methods_agree_on_the_sign": "yes"}}, "r²SCAN+rVV10_structure_at_the_top_across_the_cation_planes": {"cell_A": [[10.511, 0.0, 0.0], [0.0, 10.054, 0.0], [0.0, 0.0, 10.212]], "fractional_positions": {"Y": "0.0111 0.0068 0.9816; 0.5133 0.5004 0.4723; 0.4862 0.7448 0.7255; 0.7317 0.4952 0.2234", "Hf": "0.0237 0.0103 0.4785; 0.9961 0.2362 0.7345; 0.0186 0.5086 0.4779; 0.9816 0.7410 0.2133; 0.2693 0.2394 0.4933; 0.2670 0.7342 0.4712; 0.4830 0.2407 0.7220; 0.5077 0.5153 0.9723; 0.4841 0.7394 0.2231; 0.7356 0.0239 0.7299; 0.7676 0.2459 0.9835; 0.7677 0.2252 0.4634; 0.7615 0.7391 0.9877", "Zr": "0.0017 0.2362 0.2350; 0.9945 0.5173 0.9619; 0.9818 0.7494 0.7077; 0.2373 0.0100 0.2147; 0.2359 0.0053 0.7216; 0.2643 0.2392 0.9584; 0.2275 0.5077 0.7134; 0.2632 0.7400 0.9625; 0.5182 0.0079 0.9656; 0.5144 0.0136 0.4641; 0.7345 0.0029 0.2177; 0.7396 0.5303 0.7260; 0.7645 0.7379 0.4614", "Ti": "0.2312 0.5504 0.2246; 0.4977 0.2090 0.2207", "O": "0.1299 0.1598 0.1009; 0.1400 0.1389 0.3560; 0.1243 0.1526 0.5993; 0.1266 0.1431 0.8443; 0.1568 0.3945 0.2393; 0.2010 0.4243 0.5010; 0.0381 0.4224 0.6809; 0.1464 0.3987 0.9376; 0.1213 0.6366 0.0982; 0.1240 0.6477 0.3463; 0.1224 0.6562 0.5943; 0.1122 0.6455 0.8449; 0.0566 0.9260 0.2292; 0.1939 0.9184 0.4890; 0.0470 0.9345 0.7099; 0.2041 0.9244 0.9924; 0.3763 0.1218 0.0999; 0.3795 0.1194 0.3455; 0.3765 0.0841 0.6023; 0.3734 0.0988 0.8490; 0.4481 0.3053 0.5224; 0.2971 0.3170 0.7202; 0.4292 0.3375 0.9376; 0.3673 0.5966 0.0976; 0.3665 0.6043 0.3424; 0.3639 0.6063 0.5984; 0.3667 0.5883 0.8467; 0.3026 0.8240 0.2253; 0.4410 0.8317 0.4705; 0.2894 0.8225 0.7486; 0.4449 0.8217 0.9705; 0.6219 0.1500 0.0997; 0.6302 0.1508 0.3402; 0.6320 0.1419 0.5970; 0.6296 0.1633 0.8537; 0.5066 0.3809 0.2413; 0.7050 0.4056 0.4420; 0.5934 0.4054 0.7248; 0.6669 0.4110 0.0211; 0.6125 0.6515 0.0969; 0.6198 0.6531 0.3418; 0.6367 0.6449 0.5947; 0.6296 0.6389 0.8539; 0.5463 0.9298 0.2206; 0.6907 0.9253 0.4492; 0.5621 0.9420 0.7599; 0.7003 0.9285 0.9934; 0.8684 0.1130 0.1027; 0.8786 0.0989 0.3436; 0.8801 0.1298 0.6011; 0.8706 0.1159 0.8464; 0.8885 0.3591 0.1357; 0.9452 0.3301 0.4235; 0.8729 0.3696 0.8587; 0.8685 0.6033 0.0966; 0.8866 0.6053 0.3474; 0.8763 0.6004 0.5941; 0.8697 0.6294 0.8461; 0.8011 0.8189 0.2251; 0.9402 0.8329 0.4803; 0.8028 0.8400 0.7100; 0.9430 0.8125 0.0050"}}, "run_times": ["tighter r²SCAN+rVV10 relaxations of the phases in our DFT code, 12 runs (94 atoms): 84 to 200 s each on 8 vCPUs (AMD EPYC, Intel Xeon).", "one route's r²SCAN+rVV10 relaxations and elastic bands in our DFT code, with starts and steps from PET-MAD, 3 runs (94 atoms): 502 to 1,267 s each on 8 vCPUs (Intel Xeon).", "a search for paths with PET-MAD, and its r²SCAN+rVV10 saddles in our DFT code, 2 runs (94 atoms): 633 to 813 s each on 16 vCPUs (AMD EPYC).", "r²SCAN+rVV10 single points in our DFT code, with a search for lower electronic states and Bader charges (94 atoms): 2,749 s on 8 vCPUs (Intel Xeon).", "the phases, bands and saddle relaxed again in r²SCAN, in our DFT code, with steps from PET-MAD (94 atoms): 816 s on 8 vCPUs (AMD EPYC).", "tighter r²SCAN relaxations of the phases in our DFT code (94 atoms): 661 s on 8 vCPUs (Intel Xeon).", "r²SCAN single points in our DFT code, with a search for lower electronic states (94 atoms): 542 s on 8 vCPUs (Intel Xeon).", "the phases, bands and saddle relaxed again in PBEsol, in our DFT code, with steps from PET-MAD (94 atoms): 1,200 s on 8 vCPUs (Intel Xeon).", "tighter PBEsol relaxations of the phases in our DFT code (94 atoms): 207 s on 8 vCPUs (AMD EPYC).", "PBEsol single points in our DFT code, with a search for lower electronic states (94 atoms): 237 s on 8 vCPUs (Intel Xeon).", "the phases, bands and saddle relaxed again in LDA, in our DFT code, with steps from PET-MAD (94 atoms): 1,021 s on 8 vCPUs (Intel Xeon).", "tighter LDA relaxations of the phases in our DFT code (94 atoms): 267 s on 8 vCPUs (Intel Xeon).", "LDA single points in our DFT code, with a search for lower electronic states (94 atoms): 185 s on 8 vCPUs (Intel Xeon).", "HSE06 single points in our DFT code, with a search for lower electronic states (94 atoms): 6,679 s on 16 vCPUs (Intel Xeon).", "r²SCAN+rVV10 single points in our DFT code, with a search for lower electronic states and Berry phases (94 atoms): 1,112 s on 8 vCPUs (AMD EPYC).", "r²SCAN single points in our DFT code, with a search for lower electronic states and Berry phases (94 atoms): 588 s on 8 vCPUs (AMD EPYC).", "PBEsol single points in our DFT code, with a search for lower electronic states and Berry phases (94 atoms): 238 s on 8 vCPUs (Intel Xeon).", "LDA single points in our DFT code, with a search for lower electronic states and Berry phases (94 atoms): 187 s on 8 vCPUs (AMD EPYC).", "r²SCAN+rVV10 single points in our DFT code, with a search for lower electronic states, 2 runs (94 atoms): 257 to 404 s each on 8 vCPUs (Intel Xeon)."]}